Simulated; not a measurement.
{"formula": "VCr2C", "space_group": "Cmcm", "property": "dilute substitutional solute", "of": {"solute": "Ir"}, "method": {"name": "r²SCAN supercell, relaxed in a fixed cell and corrected for its strain", "program": "dft", "known_error": "In pure non-magnetic metals, plain r²SCAN missed 22 measured heats of solution by 0.13 eV on average and up to 0.5, 32 changes of volume by 0.6 Å³ and up to 3.8, with transition metals' the worst, and 18 bindings with a vacancy by 0.07 eV and up to 0.2, and all three heats at saturation were 0.3 to 0.7 eV too high; no compound was checked."}, "notes": ["One atom of Ir took the place of one of V or Cr or C in a supercell of 96 atoms that repeats every 10.6 Å, and the atoms were relaxed in the fixed cell. Each of three unlike sites was calculated.", "The remaining notes are on the crystal's structure and ground state.", "r²SCAN puts the magnetic metals Cr, Fe and Co too low in energy beside many of their compounds, so one that has been made can seem unstable, most of all where that element is among its competing phases."], "values": {"replaces": "V", "heat_of_solution_from_its_element_eV": -0.17, "chemical_potential_of_the_replaced_atom_for_that_heat_from_its_element_eV": -1.2, "heat_of_solution_at_saturation_eV": 0.32, "change_of_volume_Å3_per_solute_atom": 1.8}, "structure": {"cell": {"a": 2.883, "b": 8.332, "c": 6.569}, "sites": [["V", "4c", 0, 0.0552, 0.25], ["Cr", "8f", 0, 0.3499, 0.0568], ["C", "4c", 0, 0.7604, 0.25]], "relaxed_in": "r²SCAN", "starting_structure": "a calculated one from the Alexandria database"}, "ground_state": {"method": "r²SCAN", "program": "dft", "energy_above_hull_meV_per_atom": 199, "magnetic_order": "none"}, "notes_on_the_results": {"notes": ["Its heat of solution on V is −0.17 eV, counted from fcc Ir (space group Fm-3m), so dissolving it gives off heat. By these energies the host lies above a mixture of other phases, and so can't grow in equilibrium. The conditions that those would set stand in for its growth, with a chemical potential, counted from the element at 0 K, of −1.20 eV for V. The heat would be 0.63 eV on Cr and 4.15 eV on C. At saturation the heat on V is 0.32 eV, with chemical potentials, counted from the elements at 0 K, of −0.50 eV for Ir and −1.20 eV for V, in equilibrium with elemental Cr, solid Cr₃C₂ from the Materials Project, solid V₆C₅ from the Materials Project and solid CrIr (structure by analogy). That heat depends on how stable solid CrIr really is, for which only a predicted structure was used. The higher the heat at saturation, the less dissolves. The host lies 199 meV per atom above its competing phases of other formulas, and is taken as level with them for the chemical potentials, which is a convention: setting them by the host and some of those phases could move a heat by many times that much. Such a host may gain by merely losing an atom of V, so this heat doesn't show that the Ir is bound in the empty site.", "With the Ir on V, relaxing moves the nearest atoms: 3 C by 0.15 Å outwards on average; 8 Cr by 0.01 Å inwards on average. The Ir ends 0.18 Å off the site, and as nearest neighbours has 3 C at 2.23 to 2.81 Å and 10 Cr at 2.59 to 2.65 Å. By the cell's stress and the host's bulk modulus, each atom of Ir would swell the crystal by 1.8 Å³, or 18% of a mean atom's volume. The Ir has next to no moment.", "On Cr the Ir would change the volume by +3.8 Å³, and has 3 C at 2.19 to 2.44 Å, 4 Cr at 2.49 to 2.53 Å and 4 V at 2.58 to 2.62 Å. On C it would change the volume by +16.0 Å³, and has 6 Cr at 2.32 to 2.35 Å and 3 V at 2.43 to 2.53 Å.", "No site between the atoms was calculated. Each cell was relaxed again after the Ir had been pushed 0.3 Å off its place, so that no symmetry could hold it. That gained no more than 0.02 eV. A lower form may still have been missed. Zero-point motion and the entropy of vibrations are left out."]}, "run_times": {"this_property": ["Choice of a supercell: 2 s on 16 vCPUs (Intel Xeon).", "r²SCAN single point, 9 runs: from 28 s (8 atoms, 2,304 k-points) to 4.2 min (96 atoms, 192 k-points) on 16 vCPUs, summing to 21 min.", "r²SCAN relaxation in a fixed cell, 9 runs (96 atoms, 16 k-points): from 36 s to 3.2 min (both of those: 5 steps) on 16 vCPUs, summing to 11 min.", "Together these used 8.7 vCPU-hours.", "Its runs, timed or not, include those on the perfect crystal, but not any shared ones behind its elements' energies and its competing phases."]}}